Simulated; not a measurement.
{"formula": "SrPt2AlGe", "space_group": "P4/nmm", "property": "plasma frequency and Fermi velocity", "method": {"name": "r²SCAN", "program": "The DFT code and BoltzTraP2 26.3.1", "known_error": "In our tests on 28 metals, its plasma frequencies missed the measured ones by 13% in the median and were mostly too high, most of all in the magnets Fe and FeSn, at 1.7 and 2.6 times the measured."}, "notes": ["BoltzTraP2 interpolated the bands from 1650 irreducible k-points. The sums over the Fermi surface are at 300 K, without spin–orbit coupling. The plasma frequency is Drude's, unscreened. All electrons are taken to have one mean free path λ, which isn't calculated. Correlations that make electrons heavier are left out."], "structure": {"origin_choice": 2, "cell": {"a": 4.286, "c": 10.685}, "sites": [["Sr", "2c", 0.25, 0.25, 0.2454], ["Pt", "2a", 0.75, 0.25, 0], ["Pt", "2c", 0.25, 0.25, 0.6297], ["Al", "2b", 0.75, 0.25, 0.5], ["Ge", "2c", 0.25, 0.25, 0.8728]], "relaxed_in": "r²SCAN", "starting_structure": "a calculated one from the Open Quantum Materials Database"}, "values": {"plasma_frequency_eV": 5.04, "rms_fermi_velocity_1e5_m_per_s": 6.08, "resistivity_times_mean_free_path_1e-16_ohm_m2": 12.1, "lowest_plasma_frequency_eV": 3.91, "highest_plasma_frequency_eV": 5.52, "resistivity_times_mean_free_path_along_best_axis_1e-16_ohm_m2": 9.73, "resistivity_times_mean_free_path_along_worst_axis_1e-16_ohm_m2": 23.3}, "ground_state": {"method": "r²SCAN", "program": "dft", "energy_above_hull_meV_per_atom": 78, "magnetic_order": "none"}, "notes_on_the_results": {"notes": ["The plasma frequency is 5.52 eV in the ab plane and 3.91 along c, with a root mean square of 5.04. On their own k-mesh, these sums have 0.52 states per eV and atom at the Fermi level.", "The resistivity times λ is 9.73 × 10⁻¹⁶ Ω m² in the ab plane and 23.3 along c, with a harmonic mean of 12.1."]}, "run_times": {"this_property": ["r²SCAN single point with band energies (10 atoms, 256 k-points, bands at 50 k-points): 23 s on 4 vCPUs (AMD EPYC).", "r²SCAN single point with band energies, 9 runs (10 atoms, 256 k-points): from 9 s (bands at 320 k-points) to 24 s (bands at 825 k-points) on 16 vCPUs, summing to 2.3 min.", "BoltzTraP2, band interpolation and Boltzmann transport, 5 runs (10 atoms): from 5 s (8 bands, 50 irreducible k-points) to 21 s (9 bands, 1,650 irreducible k-points) on 4 vCPUs (AMD EPYC), summing to 44 s.", "Together these used 42 vCPU-minutes."]}}